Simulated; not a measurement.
{"formula": "Mn(N2H5)2(SO4)2", "space_group": "P-1", "property": "phonon spectrum", "method": {"name": "harmonic phonons by finite displacements in r²SCAN+U+rVV10", "program": "The DFT code for the forces and phonopy 4.13 for the interpolation, with our own scripts for the force constants and sums", "known_error": "In our tests of r²SCAN on magnetic insulators, mostly with a U, the highest optical frequency at Γ, without any longitudinal shift, was typically 1% from the measured one and at worst 35% (17 crystals), and the entropy, which lacks the spins' part, up to 22% too low (4)."}, "notes": ["The force constants are from frozen waves at 8 distinct wavevectors, on a superlattice that is at least 10 Å across.", "The LO–TO splitting is from Born charges and ε∞ found by perturbation theory with PBEsol+U, on the crystal as relaxed in PBEsol+U, with a U of 3.9 eV on Mn, so the longitudinal modes and the highest frequency are less sure than the rest.", "The optical frequencies at Γ are without the shift of the longitudinal modes.", "The sums over the modes are given whether or not the crystal survives to each temperature, and leave out anharmonicity, thermal expansion and the spins' part.", "An instability between the calculated wavevectors could be missed, as could a weak one to a uniform strain.", "The Debye temperature is that of a Debye spectrum with the same mean frequency, and can lie far from the usual one, which rests on the sound waves.", "The dispersion's lines are in the reciprocal axes of the conventional cell, and run from Γ up to the wave that doubles the primitive cell. A point with * is interpolated, which is least sure for the lowest branches, and can make a real mode imaginary. At ζ = 0 the longitudinal modes have their shift for that direction.", "Wavevectors q are in the reciprocal axes of the conventional cell.", "The remaining notes are on the crystal's structure and ground state.", "In our tests on oxides of divalent Mn or Ni, the gap in r²SCAN with a U was mostly too narrow, by up to 1.8 eV.", "r²SCAN+U+rVV10 can choose the wrong magnetic order, or give one to a crystal that really has none."], "caution": "Some of these results are doubtful; see the notes after them.", "structure": {"cell": {"a": 5.406, "b": 5.767, "c": 7.332, "alpha": 93.44, "beta": 104.29, "gamma": 99.07}, "sites": [["Mn", "1a", 0, 0, 0], ["N", "2i", 0.0697, 0.8211, 0.2674], ["N", "2i", 0.2666, 0.6756, 0.2872], ["H", "2i", 0.0951, 0.287, 0.7215], ["H", "2i", 0.1279, 0.9349, 0.3884], ["H", "2i", 0.2206, 0.5496, 0.1739], ["H", "2i", 0.2888, 0.5969, 0.4129], ["H", "2i", 0.4387, 0.7856, 0.2888], ["S", "2i", 0.3605, 0.7431, 0.7788], ["O", "2i", 0.1639, 0.7183, 0.8909], ["O", "2i", 0.3077, 0.5275, 0.6446], ["O", "2i", 0.3393, 0.9518, 0.6721], ["O", "2i", 0.3766, 0.2353, 0.0919]], "relaxed_in": "r²SCAN+U+rVV10 (U = 1.7 eV on Mn)", "starting_structure": "a measured one from the Crystallography Open Database"}, "values": {"has_imaginary_modes": false, "highest_frequency_cm-1": 3460, "optical_frequencies_at_gamma_cm-1": [74, 87, 100, 118, 124, 124, 130, 151, 160, 187, 194, 201, 206, 222, 233, 242, 244, 251, 279, 290, 357, 380, 399, 399, 439, 453, 458, 475, 564, 570, 592, 600, 611, 612, 630, 634, 982, 982, 1015, 1018, 1049, 1070, 1071, 1082, 1084, 1118, 1127, 1158, 1185, 1187, 1340, 1346, 1459, 1464, 1541, 1545, 1608, 1618, 1665, 1670, 1682, 1684, 3070, 3091, 3143, 3149, 3304, 3304, 3415, 3417, 3444, 3447], "highest_longitudinal_frequency_at_gamma_cm-1": 3460, "frequencies_at_zone_boundary_cm-1": {"q = (0, 0, 1/2)": [35, 43, 72, 91, 92, 97, 116, 122, 129, 136, 155, 157, 184, 187, 210, 210, 234, 240, 241, 244, 252, 282, 297, 360, 392, 395, 411, 444, 445, 467, 467, 559, 572, 598, 598, 613, 614, 629, 639, 982, 983, 1018, 1019, 1052, 1062, 1075, 1083, 1132, 1133, 1143, 1160, 1185, 1188, 1341, 1349, 1457, 1465, 1540, 1546, 1607, 1619, 1664, 1670, 1682, 1689, 3071, 3122, 3144, 3150, 3304, 3304, 3417, 3417, 3444, 3456], "q = (0, 1/2, 1/2)": [51, 80, 85, 97, 101, 107, 115, 122, 136, 141, 147, 157, 174, 175, 208, 212, 215, 224, 250, 252, 258, 287, 303, 364, 381, 400, 401, 442, 443, 462, 469, 570, 579, 589, 599, 610, 617, 622, 642, 983, 983, 1018, 1023, 1059, 1064, 1081, 1098, 1110, 1120, 1159, 1160, 1182, 1202, 1337, 1350, 1460, 1464, 1540, 1551, 1606, 1616, 1667, 1673, 1674, 1680, 3075, 3091, 3150, 3160, 3305, 3312, 3418, 3418, 3445, 3447], "q = (0, 1/2, 0)": [53, 60, 77, 85, 87, 106, 117, 127, 130, 144, 149, 151, 173, 177, 203, 212, 223, 237, 239, 248, 272, 280, 297, 354, 386, 399, 402, 443, 445, 459, 472, 574, 584, 596, 600, 611, 613, 632, 633, 982, 983, 1018, 1019, 1060, 1062, 1081, 1086, 1123, 1129, 1157, 1162, 1169, 1196, 1338, 1351, 1458, 1466, 1546, 1546, 1612, 1615, 1665, 1675, 1678, 1678, 3071, 3086, 3147, 3166, 3306, 3311, 3418, 3419, 3445, 3447], "q = (1/2, 0, 1/2)": [70, 85, 98, 104, 109, 115, 128, 133, 137, 145, 150, 167, 179, 182, 206, 221, 227, 233, 237, 249, 258, 285, 308, 350, 387, 402, 403, 441, 441, 464, 469, 565, 582, 594, 599, 615, 620, 626, 629, 980, 982, 1017, 1021, 1066, 1081, 1093, 1097, 1097, 1122, 1148, 1157, 1183, 1187, 1336, 1345, 1454, 1460, 1539, 1540, 1604, 1611, 1666, 1674, 1683, 1683, 3079, 3082, 3152, 3165, 3311, 3313, 3414, 3416, 3443, 3448], "q = (1/2, 1/2, 0)": [72, 79, 80, 88, 89, 112, 121, 122, 132, 142, 149, 164, 194, 195, 196, 204, 233, 237, 245, 249, 258, 278, 299, 360, 383, 400, 408, 438, 444, 466, 481, 559, 561, 594, 601, 613, 617, 628, 639, 980, 981, 1018, 1019, 1058, 1080, 1092, 1097, 1111, 1112, 1148, 1164, 1185, 1186, 1337, 1346, 1456, 1459, 1539, 1555, 1608, 1614, 1660, 1674, 1682, 1688, 3077, 3079, 3149, 3159, 3308, 3312, 3416, 3416, 3444, 3445], "q = (1/2, 0, 0)": [73, 79, 98, 105, 108, 116, 122, 128, 145, 148, 149, 166, 175, 179, 212, 215, 223, 233, 246, 256, 260, 276, 294, 353, 383, 397, 404, 441, 445, 462, 472, 563, 576, 590, 603, 617, 619, 622, 633, 980, 982, 1014, 1021, 1072, 1076, 1085, 1096, 1100, 1130, 1145, 1173, 1180, 1180, 1336, 1348, 1456, 1457, 1537, 1541, 1609, 1610, 1667, 1673, 1681, 1683, 3077, 3079, 3150, 3168, 3310, 3314, 3414, 3416, 3444, 3448], "q = (1/2, 1/2, 1/2)": [79, 86, 87, 90, 110, 114, 120, 123, 125, 137, 141, 160, 180, 189, 210, 215, 229, 237, 244, 254, 261, 270, 311, 363, 379, 402, 409, 438, 442, 472, 473, 559, 567, 590, 602, 615, 617, 631, 637, 980, 981, 1016, 1022, 1068, 1079, 1086, 1104, 1112, 1114, 1128, 1166, 1179, 1200, 1337, 1345, 1457, 1458, 1543, 1551, 1607, 1609, 1663, 1675, 1675, 1689, 3079, 3081, 3149, 3159, 3310, 3310, 3416, 3417, 3444, 3445]}, "dispersion_cm-1": {"(ζ, 0, 0)": {"ζ = 0": [0, 0, 0, 74, 87, 100, 118, 124, 125, 132, 154, 160, 187, 194, 206, 207, 230, 233, 244, 245, 279, 282, 309, 357, 380, 399, 399, 439, 453, 458, 477, 570, 571, 592, 600, 612, 617, 630, 635, 982, 982, 1015, 1021, 1049, 1070, 1081, 1082, 1118, 1123, 1158, 1162, 1185, 1187, 1340, 1346, 1459, 1464, 1541, 1545, 1608, 1618, 1667, 1670, 1682, 1684, 3070, 3091, 3143, 3171, 3304, 3316, 3415, 3417, 3444, 3449], "ζ = 1/4*": [42, 58, 81, 96, 103, 108, 116, 124, 129, 144, 150, 162, 179, 191, 209, 211, 220, 231, 245, 252, 275, 279, 299, 355, 381, 397, 403, 440, 450, 461, 474, 566, 574, 591, 600, 616, 618, 626, 634, 981, 982, 1015, 1021, 1062, 1072, 1080, 1090, 1109, 1127, 1151, 1170, 1178, 1186, 1338, 1347, 1457, 1461, 1538, 1544, 1607, 1615, 1668, 1672, 1679, 1685, 3072, 3086, 3147, 3170, 3307, 3315, 3415, 3417, 3444, 3448], "ζ = 1/2": [73, 79, 98, 105, 108, 116, 122, 128, 145, 148, 149, 166, 175, 179, 212, 215, 223, 233, 246, 256, 260, 276, 294, 353, 383, 397, 404, 441, 445, 462, 472, 563, 576, 590, 603, 617, 619, 622, 633, 980, 982, 1014, 1021, 1072, 1076, 1085, 1096, 1100, 1130, 1145, 1173, 1180, 1180, 1336, 1348, 1456, 1457, 1537, 1541, 1609, 1610, 1667, 1673, 1681, 1683, 3077, 3079, 3150, 3168, 3310, 3314, 3414, 3416, 3444, 3448]}, "(0, ζ, 0)": {"ζ = 0": [0, 0, 0, 74, 88, 100, 118, 124, 126, 134, 160, 161, 187, 194, 205, 206, 222, 233, 244, 251, 279, 285, 296, 357, 381, 399, 400, 439, 453, 458, 476, 570, 570, 600, 607, 611, 612, 630, 636, 982, 982, 1015, 1020, 1049, 1070, 1082, 1082, 1118, 1126, 1157, 1158, 1185, 1187, 1340, 1346, 1459, 1464, 1545, 1548, 1608, 1618, 1665, 1670, 1682, 1687, 3070, 3091, 3143, 3175, 3304, 3315, 3417, 3422, 3444, 3452], "ζ = 1/4*": [28, 50, 66, 72, 86, 99, 110, 122, 132, 143, 160, 162, 168, 185, 205, 211, 222, 233, 246, 247, 277, 285, 293, 355, 383, 398, 401, 440, 450, 460, 472, 570, 578, 598, 605, 611, 613, 630, 635, 982, 983, 1016, 1019, 1053, 1068, 1076, 1101, 1104, 1131, 1156, 1160, 1176, 1193, 1339, 1349, 1459, 1465, 1545, 1548, 1610, 1617, 1665, 1672, 1681, 1683, 3071, 3089, 3145, 3170, 3305, 3313, 3417, 3421, 3444, 3450], "ζ = 1/2": [53, 60, 77, 85, 87, 106, 117, 127, 130, 144, 149, 151, 173, 177, 203, 212, 223, 237, 239, 248, 272, 280, 297, 354, 386, 399, 402, 443, 445, 459, 472, 574, 584, 596, 600, 611, 613, 632, 633, 982, 983, 1018, 1019, 1060, 1062, 1081, 1086, 1123, 1129, 1157, 1162, 1169, 1196, 1338, 1351, 1458, 1466, 1546, 1546, 1612, 1615, 1665, 1675, 1678, 1678, 3071, 3086, 3147, 3166, 3306, 3311, 3418, 3419, 3445, 3447]}, "(0, 0, ζ)": {"ζ = 0": [0, 0, 0, 74, 87, 100, 118, 124, 130, 134, 152, 160, 187, 201, 206, 210, 223, 233, 243, 244, 251, 279, 327, 357, 391, 399, 406, 439, 453, 458, 475, 564, 570, 594, 600, 612, 613, 630, 638, 982, 982, 1015, 1020, 1049, 1070, 1075, 1082, 1118, 1124, 1158, 1162, 1185, 1191, 1340, 1349, 1459, 1464, 1542, 1545, 1608, 1618, 1665, 1670, 1682, 1689, 3070, 3128, 3143, 3150, 3304, 3304, 3417, 3417, 3444, 3457], "ζ = 1/4*": [24, 28, 62, 79, 83, 104, 109, 122, 132, 138, 152, 162, 187, 191, 209, 213, 229, 235, 243, 244, 250, 278, 315, 359, 391, 396, 409, 440, 450, 461, 472, 561, 572, 595, 600, 613, 614, 630, 639, 982, 983, 1016, 1020, 1050, 1066, 1075, 1083, 1123, 1128, 1151, 1162, 1185, 1190, 1340, 1349, 1458, 1465, 1541, 1545, 1608, 1619, 1664, 1671, 1682, 1689, 3071, 3125, 3143, 3150, 3304, 3304, 3417, 3417, 3444, 3456], "ζ = 1/2": [35, 43, 72, 91, 92, 97, 116, 122, 129, 136, 155, 157, 184, 187, 210, 210, 234, 240, 241, 244, 252, 282, 297, 360, 392, 395, 411, 444, 445, 467, 467, 559, 572, 598, 598, 613, 614, 629, 639, 982, 983, 1018, 1019, 1052, 1062, 1075, 1083, 1132, 1133, 1143, 1160, 1185, 1188, 1341, 1349, 1457, 1465, 1540, 1546, 1607, 1619, 1664, 1670, 1682, 1689, 3071, 3122, 3144, 3150, 3304, 3304, 3417, 3417, 3444, 3456]}}, "density_of_states": {"bin_width_cm-1": 200, "percent_of_modes": [19, 15, 11, 6, 3, 16, 3, 5, 8, 0, 0, 0, 0, 0, 0, 5, 3, 5]}, "mean_frequency_cm-1": 1050, "mean_frequency_by_element_cm-1": {"Mn": 180, "N": 693, "H": 1802, "S": 674, "O": 492}, "debye_temperature_of_the_mean_frequency_K": 2015, "widest_gap_cm-1": 1379, "branch_groups": [{"branches": 23, "range_cm-1": [0, 343], "kinetic_energy_percent": {"O": 43, "N": 27, "Mn": 12}}, {"branches": 1, "range_cm-1": [350, 365], "kinetic_energy_percent": {"N": 66, "H": 28}}, {"branches": 3, "range_cm-1": [379, 411], "kinetic_energy_percent": {"H": 62, "N": 25}}, {"branches": 4, "range_cm-1": [437, 481], "kinetic_energy_percent": {"O": 94}}, {"branches": 8, "range_cm-1": [557, 643], "kinetic_energy_percent": {"O": 58, "H": 23, "S": 16}}, {"branches": 2, "range_cm-1": [979, 984], "kinetic_energy_percent": {"O": 99}}, {"branches": 2, "range_cm-1": [1014, 1027], "kinetic_energy_percent": {"N": 80, "H": 14}}, {"branches": 10, "range_cm-1": [1049, 1204], "kinetic_energy_percent": {"H": 36, "O": 32, "S": 26}}, {"branches": 2, "range_cm-1": [1336, 1351], "kinetic_energy_percent": {"H": 74, "N": 25}}, {"branches": 2, "range_cm-1": [1454, 1466], "kinetic_energy_percent": {"H": 81, "N": 19}}, {"branches": 2, "range_cm-1": [1536, 1555], "kinetic_energy_percent": {"H": 89, "N": 10}}, {"branches": 2, "range_cm-1": [1604, 1619], "kinetic_energy_percent": {"H": 96}}, {"branches": 4, "range_cm-1": [1660, 1691], "kinetic_energy_percent": {"H": 97}}, {"branches": 2, "range_cm-1": [3070, 3128], "kinetic_energy_percent": {"H": 93}}, {"branches": 2, "range_cm-1": [3143, 3193], "kinetic_energy_percent": {"H": 93}}, {"branches": 2, "range_cm-1": [3303, 3332], "kinetic_energy_percent": {"H": 94}}, {"branches": 2, "range_cm-1": [3414, 3422], "kinetic_energy_percent": {"H": 93}}, {"branches": 2, "range_cm-1": [3443, 3460], "kinetic_energy_percent": {"H": 93}}], "zero_point_energy_meV_per_atom": 195.3, "vibrational_free_energy_meV_per_atom": {"50 K": 195, "100 K": 194, "200 K": 188, "298 K": 178, "600 K": 124, "1000 K": 13}, "vibrational_entropy_J_per_K_mol_atoms": {"50 K": 1.0, "100 K": 3.4, "200 K": 8.2, "298 K": 12.2, "600 K": 21.8, "1000 K": 31.1}, "isochoric_heat_capacity_J_per_K_mol_atoms": {"50 K": 2.1, "100 K": 5.0, "200 K": 8.8, "298 K": 11.3, "600 K": 16.4, "1000 K": 19.8}, "isochoric_specific_heat_at_298_K_J_per_g_K": 0.901, "mean_on_site_force_constant_N_per_m": {"Mn": 141, "N": 892, "H": 263, "S": 1215, "O": 348}, "rms_displacement_along_one_axis_at_298_K_Å": {"Mn": 0.111, "N": 0.119, "H": 0.185, "S": 0.102, "O": 0.132}, "rms_displacement_along_one_axis_at_0_K_Å": {"Mn": 0.049, "N": 0.066, "H": 0.136, "S": 0.046, "O": 0.067}, "rms_displacement_by_axis_at_298_K_Å": {"Mn": {"a": 0.106, "b": 0.111, "c": 0.117}, "N": {"a": 0.116, "b": 0.122, "c": 0.119}, "H": {"a": 0.182, "b": 0.186, "c": 0.187}, "S": {"a": 0.091, "b": 0.105, "c": 0.108}, "O": {"a": 0.129, "b": 0.128, "c": 0.14}}}, "ground_state": {"method": "r²SCAN+U+rVV10", "program": "dft", "energy_above_hull_meV_per_atom": 91, "magnetic_order": "antiferromagnetic"}, "notes_on_the_results": {"notes": ["The zone's boundary is listed only where a wave doubles the cell. The softest mode there has 44% of its kinetic energy on O, 21% on Mn, 21% on S and 12% on N, and moves the atoms mostly along b. O moves furthest.", "The displacements are rough, since they rest on long waves that slide layers, chains or molecules past one another.", "The forces are those of its calculated antiferromagnetic order at 0 K."]}, "run_times": {"this_property": ["r²SCAN+U+rVV10 single point, 352 runs (spin-polarised): from 11 s (50 atoms, 32 k-points) to 50 s (100 atoms, 16 k-points) on 16 vCPUs, summing to 2.5 h.", "PBEsol+U single point (50 atoms, 24 k-points, spin-polarised): 7 s on 16 vCPUs (AMD EPYC).", "PBEsol+U relaxation, 2 runs (50 atoms, spin-polarised): 26 s (96 k-points, 2 steps) and 30 s (24 k-points, 11 steps) on 16 vCPUs (AMD EPYC).", "PBEsol+U single point with band energies, 3 runs (50 atoms, 96 k-points, spin-polarised): from 30 s (bands at 15 k-points) to 62 s (bands at 117 k-points) on 16 vCPUs (AMD EPYC), summing to 2.0 min.", "PBEsol+U DFPT permittivity and Born charges with their ground state (50 atoms, 24 k-points, further k-points of its own for the field's response, spin-polarised): 68 s on 16 vCPUs (AMD EPYC).", "phonopy, phonon spectrum and thermal properties from given force constants (25 atoms): 17 s on 4 vCPUs (AMD EPYC).", "phonopy, phonon density of states from given force constants (25 atoms): 7 s on 4 vCPUs (AMD EPYC).", "phonopy, phonon dispersion from given force constants (25 atoms): 3 s on 4 vCPUs (AMD EPYC).", "Together these used 41 vCPU-hours."]}}